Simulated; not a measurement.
{"formula": "Cs6PdSb2", "space_group": "R-3m", "property": "optical response and colour of a metal", "method": {"name": "r²SCAN+rVV10", "program": "dft", "known_error": "In our tests on 21 metals, its reflectance near 633 nm missed the measured one by 4 percentage points in the median, but by 19 to 28 in copper, TiN and AuAl₂, and in an earlier test by 38 in VN."}, "notes": ["The spectrum is that of independent particles, without local fields or spin–orbit coupling. The free electrons' damping isn't calculated, but taken as 0.1 eV. The transitions between bands are smeared by 0.1 eV, and their lifetimes, which would smooth peaks and dips, are left out.", "A reflectance is a flat surface's at normal incidence, and the colour is that of its mirror reflection in daylight. They and ε are means over polarisations. The film is free-standing and has that mean ε, and the sunlight is AM1.5G. The sphere is far smaller than the wavelength, and a value for a range is a mean over photon energy. The dip is the lowest clear local minimum from 390 to 750 nm, and its place is only rough."], "caution": "Some of these results are doubtful; see the notes after them.", "structure": {"cell": {"a": 6.4, "c": 33.614}, "sites": [["Cs", "6c", 0, 0, 0.1939], ["Cs", "6c", 0, 0, 0.3079], ["Cs", "6c", 0, 0, 0.4216], ["Pd", "3a", 0, 0, 0], ["Sb", "6c", 0, 0, 0.0801]], "relaxed_in": "r²SCAN+rVV10", "starting_structure": "a guess, made by putting other elements into a known structure and scaling its cell"}, "values": {"unscreened_plasma_energy_of_free_electrons_eV": null, "polarisation_of_plasmon_and_onset": "none, as they are those of the mean ε", "lowest_plasmon_eV": null, "interband_onset_eV": 0.62, "reflectance_percent": {"450 nm": 34, "550 nm": 30, "633 nm": 24, "650 nm": 26}, "permittivity_at_633_nm": {"ε1": 6.3, "ε2": 3.9}, "dip_in_reflectance": {"wavelength_nm": 620, "reflectance_percent": 24}, "interband_ε2": {"0.5 eV": 0.17, "0.75 eV": 4.4, "1 eV": 5.6, "1.25 eV": 2.8, "1.5 eV": 7.2, "2 eV": 3.7, "3 eV": 8.7, "5 eV": 3.5}, "colour_CIELAB": {"L*": 61, "a*": -4, "b*": -6, "C*": 8}, "sunlight_absorbed_by_an_opaque_piece_percent": 70, "daylight_through_a_10_nm_film_percent": 54, "width_of_hyperbolic_range_eV": 0.0, "absorption_of_a_small_sphere_in_water_um2_per_um3": {"400 to 700 nm": 13, "700 to 1350 nm": 4.1}, "mean_interband_ε2_from_800_to_2500_nm": 4.0}, "ground_state": {"method": "r²SCAN+rVV10", "program": "dft", "energy_above_hull_meV_per_atom": 55, "magnetic_order": "none"}, "notes_on_the_results": {"notes": ["In this method it is a semimetal, whose few free carriers depend on how the Fermi level is smeared. Their plasma energy comes out about 0.3 eV, which is too rough to count as a value, and the plasmon gets none either.", "Up to 8 eV, the mean ε₂ of the transitions between bands has local peaks of 5.5 at 1.0 eV, 7.6 at 1.6 eV, 9.3 at 2.9 eV and 6.4 at 4.0 eV. It first reaches 1 at 0.62 eV.", "Between 0.5 and 5 eV, a small sphere of it in water absorbs with its most prominent peak at 1.88 eV, where its cross-section for each volume is 9.3 μm² per μm³ and ε is 2.2 + 6.0i for the polarisation that absorbs most. By 5 eV that cross-section has risen further, to 96. The sphere's plasmon needs ε₁ near −3.5 and a small ε₂.", "From 3.96 eV to 4.49 eV, ε₁ is negative for one polarisation and positive for another, and that is the widest of several such stretches. But to count as hyperbolic it has to be larger in size than ε₂ in both, and no such range is 0.05 eV wide. Within that stretch it comes nearest at 4.11 eV, where ε is 1.4 + 6.4i across c and −1.1 + 5.2i along c.", "The remaining notes are on the crystal's structure and ground state.", "The ground state's bands, in r²SCAN+rVV10, touch or overlap only slightly, and that functional can close a real gap."]}, "run_times": {"this_property": ["r²SCAN+rVV10 single point with independent-particle optics (9 atoms, 196 k-points, 160 bands, k·p interpolation between the k-points): 2.3 min on 4 vCPUs (Intel Xeon)."]}}